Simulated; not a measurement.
{"formula": "LaYPd4Sn2", "space_group": "P-6m2", "property": "orbital make-up of the electronic states", "method": {"name": "r²SCAN, with Löwdin's projections of the states", "program": "our DFT code", "known_error": "In our tests on 61 crystals, our DFT code and VASP agreed within 0.05 eV on a centre and 1 point on a share nine times in ten, but another choice of orbitals often changes a share by 10 to 60% of itself, and typically moves a centre by 0.1 eV, or by 0.3 for an early metal's d and 0.7 for a metal's p."}, "notes": ["Our DFT code projects the states on free atoms' orbitals, made orthogonal by Löwdin's method, and our own script averages over energy, so counts and shares are approximate.", "A shell's centre is the mean energy of the middle 80% of its filled states, over all its element's atoms, and its marks are the means around their 10% and 90% points. Its count includes its share of the bonds, so a formally empty shell has one too.", "Energies are from the Fermi level, and states are counted down to −12 eV, or −17 for La 5d, Y 4d, Sn 5s and Sn 5p. A shell may have gaps between its marks, so its centre is a mean and needn't be a level. Weight in a distant band can pull a mark far out, and the centre too.", "Densities of states are of both spins, and are converged to about 5%, except beside narrow peaks and in dips. Those at the Fermi level are averaged over about 0.1 eV, so beside a steep edge they take in its tail.", "The rest of the states lies in shells that aren't named, such as most elements' outer s, or in no orbital, as between the atoms. Most metals' empty p shells aren't projected on, so their neighbours' counts and shares take in part of that weight.", "The d shells of La and Y are wide enough to take in part of the neighbours' states, so their weight in the filled states and at the Fermi level can be too high.", "The f shell of La is empty in the free atom, so its count is mixed in from other states, and its weight in the filled states and at the Fermi level depends much on the projection.", "These states are calculated without spin–orbit coupling, which would split Sn 5p."], "values": {"filled_shells": {"La 5d": {"electrons_per_atom": 2.0, "centre_eV": -2.45, "lower_mark_eV": -5.9, "upper_mark_eV": -0.3}, "La 4f": {"electrons_per_atom": 0.2, "centre_eV": -2.26, "lower_mark_eV": -4.3, "upper_mark_eV": -0.3}, "Y 4d": {"electrons_per_atom": 1.9, "centre_eV": -2.63, "lower_mark_eV": -6.2, "upper_mark_eV": -0.4}, "Pd 4d": {"electrons_per_atom": 9.3, "centre_eV": -3.25, "lower_mark_eV": -4.5, "upper_mark_eV": -2.0}, "Sn 5s": {"electrons_per_atom": 1.4, "centre_eV": -7.87, "lower_mark_eV": -8.8, "upper_mark_eV": -2.5}, "Sn 5p": {"electrons_per_atom": 2.8, "centre_eV": -2.9, "lower_mark_eV": -5.1, "upper_mark_eV": -0.4}}, "states_at_the_fermi_level_per_eV_per_atom": 0.52, "mean_states_per_eV_per_atom_in_ranges_from_the_fermi_level": {"−1.5 to 0 eV": 0.51, "−0.3 to 0 eV": 0.55, "0 to 0.3 eV": 0.49, "0 to 1.5 eV": 0.47}, "shares_at_the_fermi_level_percent": {"Sn 5p": 31, "La 5d": 19, "Pd 4d": 18, "Y 4d": 12, "La 4f": 2, "Sn 5s": 1, "the rest": 17}, "states_at_the_fermi_level_per_eV_per_atom_of_its_element": {"La 5d": 0.79, "La 4f": 0.07, "Y 4d": 0.5, "Pd 4d": 0.19, "Sn 5s": 0.025, "Sn 5p": 0.63}}, "structure": {"cell": {"a": 4.613, "c": 9.151}, "sites": [["La", "1a", 0, 0, 0], ["Y", "1d", "1/3", "2/3", 0.5], ["Pd", "2g", 0, 0, 0.338], ["Pd", "2h", "1/3", "2/3", 0.1773], ["Sn", "2i", "2/3", "1/3", 0.2668]], "relaxed_in": "r²SCAN", "starting_structure": "a calculated one from the Open Quantum Materials Database"}, "ground_state": {"method": "r²SCAN", "program": "our DFT code", "energy_above_hull_meV_per_atom": 19, "magnetic_order": "none"}, "notes_on_the_results": {"notes": ["Within 1.5 eV of the Fermi level the density of states, per eV and atom and averaged over about 0.1 eV, is highest (0.79) at +0.70 eV. It stays above half of that from −1.43 to +1.03 eV. Within 1.5 eV of the Fermi level it is lowest (0.16) at the upper end of that range."]}, "run_times": {"this_property": ["Our DFT code, r²SCAN single point with density of states (8 atoms, 324 k-points, 2,023-point k-mesh for the density of states): 75 s on 4 vCPUs (AMD EPYC)."]}}